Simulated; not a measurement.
{"formula": "La4IrSb", "space_group": "P2_1/m", "property": "plasma frequency and Fermi velocity", "method": {"name": "r²SCAN", "program": "The DFT code and BoltzTraP2 26.3.1", "known_error": "In our tests on 28 metals, its plasma frequencies missed the measured ones by 13% in the median and were mostly too high, most of all in the magnets Fe and FeSn, at 1.7 and 2.6 times the measured."}, "notes": ["BoltzTraP2 interpolated the bands from 2945 irreducible k-points. The sums over the Fermi surface are at 300 K, without spin–orbit coupling. The plasma frequency is Drude's, unscreened. All electrons are taken to have one mean free path λ, which isn't calculated. Correlations that make electrons heavier are left out.", "These are the figures of the magnetic order that is given, and can change much with that order."], "caution": "The crystal's structure or ground state is in some doubt; see the notes after the results.", "structure": {"cell": {"a": 6.682, "b": 7.095, "c": 8.312, "beta": 93.38}, "sites": [["La", "2e", 0.0879, 0.25, 0.0738], ["La", "2e", 0.8512, 0.25, 0.6235], ["La", "4f", 0.4017, 0.5062, 0.7833], ["Ir", "2e", 0.6859, 0.25, 0.9322], ["Sb", "2e", 0.2932, 0.25, 0.449]], "relaxed_in": "r²SCAN", "starting_structure": "a calculated one from the Alexandria database"}, "values": {"plasma_frequency_eV": 1.6, "rms_fermi_velocity_1e5_m_per_s": 1.99, "resistivity_times_mean_free_path_1e-16_ohm_m2": 41.0, "lowest_plasma_frequency_eV": 1.33, "highest_plasma_frequency_eV": 1.73, "resistivity_times_mean_free_path_along_best_axis_1e-16_ohm_m2": 35.6, "resistivity_times_mean_free_path_along_worst_axis_1e-16_ohm_m2": 57.2}, "ground_state": {"method": "r²SCAN", "program": "dft", "energy_above_hull_meV_per_atom": 90, "magnetic_order": "antiferromagnetic"}, "notes_on_the_results": {"notes": ["The plasma frequency is 1.73 eV at 19° from the normal to the bc plane, 1.71 along b and 1.33 at 19° from c, with a root mean square of 1.60. On their own k-mesh, these sums have 0.81 states per eV and atom at the Fermi level.", "The resistivity times λ is 35.6 × 10⁻¹⁶ Ω m² along b, 36.3 at 22° from the normal to the bc plane and 57.2 at 16° from [10−1], with a harmonic mean of 41.0.", "The remaining notes are on the crystal's structure and ground state.", "DFT often gives a metal weak moments that the real one lacks, so this one's may not be real."]}, "run_times": {"this_property": ["r²SCAN single point with band energies, 14 runs (12 atoms, 252 k-points, spin-polarised): from 2.6 min (bands at 320 k-points) to 10 min (bands at 589 k-points) on 16 vCPUs, summing to 72 min.", "BoltzTraP2, band interpolation and Boltzmann transport, 5 runs (12 atoms, 14 bands): from 3 s (410 irreducible k-points) to 43 s (2,945 irreducible k-points) on 4 vCPUs (Intel Xeon), summing to 61 s.", "Together these used 19 vCPU-hours."]}}